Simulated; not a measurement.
{"reaction": "TaCl5(PMe3) → TaCl5 + PMe3", "what": "Loss of PMe3 from pentachloro(trimethylphosphine)tantalum as a neutral molecule, in the gas", "ligands": {"PMe3": "trimethylphosphine"}, "about": "Each species is calculated as one uncharged molecule in vacuum, in its lowest form found, whatever its form in a real solid, liquid or vapour. Molecules are chosen to fill series, and some have never been made.", "series": ["Loss of PMe3 from MCl5(PMe3) as a neutral molecule, in the gas", "Loss of L from TaCl5L as a neutral molecule, in the gas"], "method": {"program": "The DFT code, in Gaussian basis sets, with all electrons and scalar relativity (X2C).", "structures": "Shapes, conformers and spins were searched with the learned potential OrbMol-v2. The lowest few of each spin were then relaxed in PBE0-D3(BJ), which also gave the harmonic vibrations. That used x2c-TZVPPall on C and H, and the energies' basis on other atoms.", "energies": "Single points on those structures, each with a search for lower electronic states, in x2c-TZVPPall (quadruple zeta from K on) with added diffuse functions, and with no counterpoise correction. Open shells are unrestricted, and so is a singlet where that lowers it. Each species has the spin that is lowest in ωB97M-V, which is the main method. ωB97M(2) is a double hybrid.", "CCSD(T)": "On restricted Hartree–Fock orbitals, in x2c-TZVPPall, plus MP2's change on going to x2c-QZVPPall with added diffuse functions. Hf to Hg instead have cc-pwCVTZ-PP and cc-pwCVQZ-PP, with core potentials. The valence is correlated, with any shells just under it, and the rest is frozen. It isn't extrapolated to a complete basis.", "thermal_terms": "An ideal gas at 1 bar, of rigid rotors with PBE0-D3(BJ)'s unscaled harmonic vibrations. The entropy of modes under about 100 cm⁻¹ is damped by Grimme's formula. Only one conformer counts, so entropies and free energies of floppy molecules are rough. All the methods share these terms, and the spin–orbit shift.", "charges_and_bond_orders": "Intrinsic charges and spin populations come from the DFT code's own form of intrinsic atomic orbitals, and bond orders are Wiberg–Mayer indices in similar orbitals.", "spin_orbit_coupling": "Its shift is that of self-consistent two-component PBE0, in a triple-zeta basis with spin–orbit core potentials on heavy atoms. A light degenerate radical has its first-order lowering instead, and a free F, Cl or Br atom has its hydride's shift plus that lowering (an atom's from the DFT code's built-in PBE atom)."}, "check_against_measurements": "This reaction counts as unchecked, as the check had too few cases like it. On 25 measured binding enthalpies of neutral ligands (mostly CO on transition metals, and amines and ethers on group 13), ωB97M-V is off by a mean of 13 kJ/mol (12%), and misses the marks that were set beforehand.", "check_of_the_search": "Of 139 random reactions that were searched again, with 2.5 times the effort and other random starts, 0 of 263 species and 2 of 32 saddles came out over 4 kJ/mol lower. The largest fall in a barrier was 41 kJ/mol (13%). The reaction enthalpies moved by a mean of 0.1 kJ/mol (0.04%). That leaves out 1 whose repeat hadn't ended.", "products_less_reactants": {"enthalpy_at_298_K_kJ_per_mol": {"ωB97M-V": 132.8, "PBE0-D3(BJ)": 139.2, "r²SCAN-D4": 128.0, "ωB97M(2)": 137.4, "CCSD(T)": 133.1}, "agreement": "The 5 values agree on its sign. They span 11 kJ/mol, or 8% of ωB97M-V's.", "its_parts_kJ_per_mol": {"ωB97M-V electronic energy": 141.0, "spin–orbit shift": -0.5, "PBE0-D3(BJ) zero-point energy": -6.5, "heating to 298 K": -1.1}, "PBE0-D3(BJ)_entropy_at_298_K_J_per_mol_K": 158, "ωB97M-V_Gibbs_energy_at_1_bar_kJ_per_mol": {"298 K": 86, "500 K": 52, "700 K": 20}, "D3(BJ)_dispersion's_part_of_PBE0's_value_kJ_per_mol": 32.9}, "the_broken_bond_in_PBE0-D3(BJ)": {"ligand": "PMe3", "distances_Å": {"Ta–P": 2.692}, "bond_order": 0.49, "relaxed_force_constant_N_per_m": 113, "ligand's_intrinsic_charge_e": 0.36, "ligand's_Bader_charge_e": 0.23, "electronic_energy_to_part_the_unrelaxed_fragments_kJ_per_mol": 197, "their_relaxation_afterwards_kJ_per_mol": {"the rest": -38, "the ligand": -11}}, "ceilings_on_the_rate": {"method": "A rough ceiling, as no path was searched: the equilibrium constant, times the rate at which the two products would rejoin if every collision of hard spheres 5 Å across did so, and at most kT/h. A barrier to rejoining, a change of spin or the need to line up makes the real rate lower, perhaps by powers of ten. It's the forward rate alone, in the high-pressure limit, so a small molecule at a reactor's pressure can be far slower, and a surface far faster. The rates aren't checked against measurements, and an error of 10 kJ/mol changes one 8-fold at 300 °C. The methods share their entropies, whose error can be tenfold too, and isn't in the spread.", "200 °C": {"log10_of_the_rate_per_s": {"ωB97M-V": 3.4, "PBE0-D3(BJ)": 2.7, "r²SCAN-D4": 3.9, "ωB97M(2)": 2.9, "CCSD(T)": 3.4}, "spread_across_methods_in_powers_of_ten": 1.2, "in_ωB97M-V": {"set_by": "the products' parting", "ΔH_kJ_per_mol": 130, "log10_of_the_prefactor_of_exp(−ΔH/RT)_per_s": 17.8}}, "300 °C": {"log10_of_the_rate_per_s": {"ωB97M-V": 5.9, "PBE0-D3(BJ)": 5.4, "r²SCAN-D4": 6.4, "ωB97M(2)": 5.5, "CCSD(T)": 5.9}, "spread_across_methods_in_powers_of_ten": 1.0, "in_ωB97M-V": {"set_by": "the products' parting", "ΔH_kJ_per_mol": 129, "log10_of_the_prefactor_of_exp(−ΔH/RT)_per_s": 17.7}}, "400 °C": {"log10_of_the_rate_per_s": {"ωB97M-V": 7.7, "PBE0-D3(BJ)": 7.2, "r²SCAN-D4": 8.1, "ωB97M(2)": 7.4, "CCSD(T)": 7.7}, "spread_across_methods_in_powers_of_ten": 0.9, "in_ωB97M-V": {"set_by": "the products' parting", "ΔH_kJ_per_mol": 127, "log10_of_the_prefactor_of_exp(−ΔH/RT)_per_s": 17.6}}}, "species": [{"species": "TaCl5(PMe3)", "name": "pentachloro(trimethylphosphine)tantalum", "formula": "C3H9Cl5PTa", "spin": "singlet", "starts_relaxed": {"by the learned potential": 40, "by DFT, until clearly higher": 2}, "in_PBE0-D3(BJ)": {"bonds_to_the_centre": [{"ligand": "Cl", "count": 1, "distances_Å": {"Ta–Cl": 2.288}, "bond_order": 0.98, "relaxed_force_constant_N_per_m": 249, "ligand's_intrinsic_charge_e": -0.27}, {"ligand": "Cl", "count": 3, "distances_Å": {"Ta–Cl": 2.324}, "bond_order": 0.93, "relaxed_force_constant_N_per_m": 208, "ligand's_intrinsic_charge_e": -0.32}, {"ligand": "Cl", "count": 1, "distances_Å": {"Ta–Cl": 2.341}, "bond_order": 0.88, "relaxed_force_constant_N_per_m": 190, "ligand's_intrinsic_charge_e": -0.34}, {"ligand": "PMe3", "count": 1, "distances_Å": {"Ta–P": 2.692}, "bond_order": 0.49, "relaxed_force_constant_N_per_m": 113, "ligand's_intrinsic_charge_e": 0.36}], "angles_degrees": {"Cl–Ta–Cl": [89, 90, 96, 97, 99, 165, 166], "Cl–Ta–P": [79, 83, 86, 176]}, "centre's_charge_e": {"intrinsic": 1.22, "Bader": 2.59}, "dipole_moment_D": 6.03, "highest_filled_level_eV": -7.92, "orbital_gap_eV": 4.88, "zero_point_energy_kJ_per_mol": 319.1, "entropy_at_298_K_J_per_mol_K": 556, "strongest_harmonic_infrared_bands_[cm⁻¹,km/mol]": [[349, 285], [368, 72], [387, 59], [966, 38], [977, 112]], "atoms_Å": "Ta 0.000 0.000 0.000; Cl 1.063 -1.991 0.377; Cl 1.844 1.413 0.089; Cl -0.434 0.521 2.230; Cl -2.158 -0.888 -0.194; Cl 0.189 -0.005 -2.323; C -0.479 3.781 -0.471; P -1.429 2.238 -0.448; C -2.730 2.530 0.780; C -2.318 2.231 -2.027; H -1.135 4.633 -0.655; H 0.028 3.905 0.486; H 0.279 3.724 -1.252; H -2.277 2.698 1.756; H -3.366 1.647 0.842; H -3.328 3.397 0.496; H -1.602 2.216 -2.847; H -2.930 1.332 -2.088; H -2.952 3.115 -2.107"}}, {"species": "TaCl5", "name": "tantalum pentachloride", "formula": "Cl5Ta", "spin": "singlet", "starts_relaxed": {"by the learned potential": 16, "by DFT, until clearly higher": 3}, "in_PBE0-D3(BJ)": {"bonds_to_the_centre": [{"ligand": "Cl", "count": 3, "distances_Å": {"Ta–Cl": 2.264}, "bond_order": 1.07, "relaxed_force_constant_N_per_m": 247, "ligand's_intrinsic_charge_e": -0.23}, {"ligand": "Cl", "count": 2, "distances_Å": {"Ta–Cl": 2.313}, "bond_order": 0.95, "relaxed_force_constant_N_per_m": 227, "ligand's_intrinsic_charge_e": -0.3}], "angles_degrees": {"Cl–Ta–Cl": [90, 120, 180]}, "centre's_charge_e": {"intrinsic": 1.3, "Bader": 2.6}, "dipole_moment_D": 0.01, "highest_filled_level_eV": -9.15, "orbital_gap_eV": 5.49, "zero_point_energy_kJ_per_mol": 17.2, "entropy_at_298_K_J_per_mol_K": 399, "strongest_harmonic_infrared_bands_[cm⁻¹,km/mol]": [[140, 9], [166, 10], [371, 182], [409, 194]], "atoms_Å": "Ta 0.000 0.000 0.000; Cl -1.525 -1.192 -1.175; Cl 1.696 -1.302 -0.883; Cl 0.947 1.844 -0.910; Cl -1.696 1.304 0.880; Cl 0.581 -0.656 2.087"}}, {"species": "PMe3", "name": "trimethylphosphine", "formula": "C3H9P", "smiles": "CP(C)C", "spin": "singlet"}], "run_times": ["search over shapes, conformers and spins, with the learned potential OrbMol-v2, 3 runs (6 to 19 atoms): 17 to 116 s each on 4 vCPUs (AMD EPYC).", "PBE0-D3(BJ) relaxations and vibrations, in the DFT code (19 atoms): 414 s on 16 vCPUs (AMD EPYC).", "single points in four functionals, with PBE0's charges and bond orders, in the DFT code (19 atoms): 141 s on 16 vCPUs (AMD EPYC).", "PBE0-D3(BJ) relaxations and vibrations, in the DFT code, 2 runs (6 to 13 atoms): 23 to 386 s each on 4 vCPUs (AMD EPYC).", "single points in four functionals, with PBE0's charges and bond orders, in the DFT code, 2 runs (6 to 13 atoms): 56 to 61 s each on 4 vCPUs (AMD EPYC).", "PBE0 single points without and with spin–orbit coupling, in the DFT code (19 atoms): 46 s on 8 vCPUs (AMD EPYC).", "CCSD(T) in a triple-zeta basis, and MP2 in a quadruple-zeta one, in the DFT code (19 atoms): 35 s on one H200.", "PBE0 single points without and with spin–orbit coupling, in the DFT code, 2 runs (6 to 13 atoms): 5 to 8 s each on 4 vCPUs (AMD EPYC).", "CCSD(T) in a triple-zeta basis, and MP2 in a quadruple-zeta one, in the DFT code, 2 runs (6 to 13 atoms): 18 to 49 s each on 16 vCPUs (AMD EPYC).", "PBE0-D3(BJ) single points of the two unrelaxed fragments, in the DFT code (6 atoms): 29 s on 8 vCPUs (AMD EPYC)."]}